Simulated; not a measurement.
{"formula": "Na3FeIn2O6", "space_group": "C2/m", "property": "magnetic ground state among collinear orders", "method": {"name": "r²SCAN+U (U = 2.5 eV on Fe)", "program": "dft", "known_error": "On oxides and halides with a U in our tests, it told rightly whether a magnet has a net moment or is an antiferromagnet in 158 of 184, missed measured ordered moments by 0.3 μB on average, and gave an order to 10 of 11 that really have none. Its competing phases and elements may have used any of our builds. Put on one zero, their energies agreed within 0.13 meV per atom in nine of ten, but about one magnetic run in fifty ended in another state."}, "notes": ["The moments are spins alone, and a site's is that within a sphere whose radius is about 0.4 of its atom's shortest bond.", "A label such as O1 counts that element's sites, in the structure's order.", "In our tests on oxides, the gap in r²SCAN with a U missed measured ones by 0.5 eV on average, and was about as often too wide as too narrow."], "caution": "Some of these results are doubtful; see the notes after them.", "structure": {"cell": {"a": 5.499, "b": 9.527, "c": 5.71, "beta": 108.72}, "sites": [["Na", "2a", 0, 0, 0], ["Na", "4g", 0, 0.3357, 0], ["Fe", "2d", 0, 0.5, 0.5], ["In", "4h", 0, 0.1668, 0.5], ["O", "4i", 0.2516, 0, 0.7082], ["O", "8j", 0.2292, 0.3408, 0.7106]], "relaxed_in": "r²SCAN+U (U = 2.5 eV on Fe)", "starting_structure": "a calculated one from the Alexandria database"}, "values": {"magnetic_order": "antiferromagnetic", "kind_of_order_is_decided_in_this_method": true, "net_moment_μB_per_formula_unit": 0.0, "site_moments_μB": {"Fe": [4.05, -4.05], "O1": [0.09, -0.09], "O2": [0.09, -0.09]}, "list_of_orders": [{"order": "the ground state's order (spins opposed in 2/3 of the Fe–Fe pairs at 5.50 Å, none at 5.71 Å and all at 6.53 Å)", "energy_meV_per_magnetic_atom": -2.0}, {"order": "spins opposed in 2/3 of the Fe–Fe pairs at 5.50 Å, all at 5.71 Å and all at 6.53 Å", "energy_meV_per_magnetic_atom": -1.8}, {"order": "spins opposed in 2/3 of the Fe–Fe pairs at 5.50 Å, none at 5.71 Å and none at 6.53 Å", "energy_meV_per_magnetic_atom": -1.6}, {"order": "spins opposed in 2/3 of the Fe–Fe pairs at 5.50 Å, all at 5.71 Å and none at 6.53 Å", "energy_meV_per_magnetic_atom": -1.6}, {"order": "parallel spins", "energy_meV_per_magnetic_atom": 0}]}, "ground_state": {"method": "r²SCAN+U", "program": "dft", "energy_above_hull_meV_per_atom": 18}, "notes_on_the_results": {"notes": ["By their coarse meshes of k-points, the list's energies can be several meV off.", "Spins are opposed in 2/3 of the Fe–Fe pairs at 5.50 Å and in none at 5.71 Å. The spins form alternating (110) layers, 4.6 Å apart.", "This is the lowest state found from seven collinear starts. The list's distances and energies, per Fe, are from rougher runs with fewer k-points, on the structure relaxed from parallel spins. With the full k-points, and relaxed only where that promised a gain, this state lies 2.0 meV per Fe below parallel spins. Relaxing this order promised next to no gain, so its structure is the one to which the parallel start relaxed. The list leaves out further states, from −0.6 up."]}}